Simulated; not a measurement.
{"material": "amorphous SiO₂/largely crystalline HfO₂ with an oxide layer of 75% Sc and 25% Y", "family": "dipole layers between amorphous silica and largely crystalline hafnia", "design": {"dopant": "Y", "codopant": "Sc", "share": 75}, "added_cations_1e14_per_cm2": {"Sc": 5.44, "Y": 1.81}, "method": "Learned potentials made this structure. NEP89 quenched the two films, and PET-MAD relaxed them, and then, with every mass set to 25 u, melted the middle of the stack at 5000 K, held it at 3200 K for 4.5 ps, cooled it to 1400 K in 9 ps and then to 100 K, and relaxed it. r²SCAN at 500 eV (PAW, Γ point, dipole correction) then relaxed it for up to 12 steps, towards 0.12 eV/Å. Atoms tagged 0 stayed where the potentials put them, and those tagged 2 moved as one body. The undoped stacks' and crystalline oxides' values were calculated beforehand in the DFT code, with the same PAW files. A threshold shift is the vacuum step of a blank, which is the same stack with a layer of HfO₂, less this stack's.", "check_against_measurements": "This method missed its check: for six elements, differences between mean shifts were 0.32 V off, where 0.25 was allowed and predicting no change gives 0.44. That supports a large change's direction, and not its size. The other quantities are unchecked. Measured with Sc alone, in other stacks: −0.05 V for a whole film of its oxide, with fixed charge taken out (Adachi et al., ECS Transactions 11(4), 157, 2007). Measured with Y alone, in other stacks: −0.14 V for 0.1 nm of its oxide, and −0.22 V for 0.7 nm (Zheng et al., IEEE Transactions on Electron Devices, 2022).", "limits": "There is no silicon channel, gate metal or fixed charge, and the layer was put at the interface by hand. The potentials have no explicit long-range electrostatics. PET-MAD's energies favour large dipoles more than r²SCAN's do, so it probably exaggerates differences between layers. The slab's free faces can set its gap. The melt's height is fixed by an assumed volume for each oxide, which the added thickness mostly repeats.", "note": "This is one small glass. Its step scatters from glass to glass by 0.6 to 1.2 V, depending on the layer, so only the mean of many is a prediction. A state's shares are as the DFT code divides it among the atoms, and another division would give other shares.", "zero_of_the_shifts": "The blank only adds HfO₂ to HfO₂, which should shift nothing, yet its vacuum step lies 0.26 ± 0.05 V from that of the stack with no layer, for an unknown cause. So the zero of these shifts is unsure by about that much, and those from the blank were mostly more negative than the measured ones. This layer's mean shift is negative from the blank and positive from the stack with no layer, so the calculation doesn't show which way it moves a threshold.", "threshold_shift_of_all_cells_V": {"mean": -0.136, "standard_error": 0.066, "cells": 128, "mean_from_the_stack_with_no_layer": 0.129}, "r2SCAN": {"vacuum_step_hafnia_less_silica_eV": -0.851, "slab_gap_eV": 4.526, "highest_filled_state_shares": {"Si": 0.0, "O": 0.95, "Hf": 0.04, "Y": 0.0, "Sc": 0.0}, "lowest_empty_state_shares": {"Si": 0.01, "O": 0.35, "Hf": 0.32, "Y": 0.01, "Sc": 0.31}, "threshold_shift_V": -0.39, "largest_force_left_eV_per_angstrom": 0.108, "dopants": {"Sc": {"effective_coordination_number": 4.85, "oxygen_bond_angstrom": 2.073, "share_of_its_oxygens_on_Si": 0.35, "share_of_its_oxygens_on_Hf": 0.65}, "Y": {"effective_coordination_number": 5.0, "oxygen_bond_angstrom": 2.257, "share_of_its_oxygens_on_Si": 0.5, "share_of_its_oxygens_on_Hf": 0.5}}, "Si_O_Si_bridges": 40, "oxygens_on_one_Si": 16, "O_O_bonds": 0}, "structure_from_the_learned_potentials": {"cell_angstrom": [10.5, 10.5, 29.0], "elements": "Si Si O O O O Si Si O Si Si Si O O Si O O O O O Si Si Si O Si Si O O Si Si O Si O O O O O Si Si O O O O O O O O O O O Si O Si O O O Si O O O Si O O O O O O O O Si Si O O O O O Hf Hf Hf O O O Hf O O O O O Hf O Hf O Hf O O O O Hf O O Hf O Hf Hf Hf O O Hf Hf O Hf O O O O O Hf O O O O O Hf Hf Hf O Hf O Hf O O O O O O Hf O O O O O Hf O Hf Y O O O O O Sc O Sc Sc Sc O Y O O O O Sc O Sc", "tags": "11101110100010000010101010011111000100001110011001001010010111100110010111211111121212222121212112221222111211222212111221212112221111222222112111111111111111111111", "positions_angstrom": [[1.62, 1.564, 11.462], [7.994, 1.132, 9.366], [1.869, 5.638, 9.666], [2.651, 1.291, 7.366], [2.612, 1.84, 12.726], [6.274, 9.74, 12.228], [4.799, 9.027, 12.601], [8.625, 1.405, 6.256], [8.54, 4.09, 11.684], [2.862, 2.906, 7.296], [1.826, 6.92, 8.649], [10.411, 3.842, 6.206], [3.385, 0.859, 18.085], [6.499, 3.457, 7.529], [7.624, 4.631, 7.573], [4.256, 3.054, 6.374], [7.015, 5.874, 6.75], [8.949, 10.359, 5.834], [3.873, 9.735, 13.76], [7.37, 8.236, 5.708], [9.922, 0.355, 13.176], [3.783, 0.12, 7.403], [2.537, 4.22, 10.137], [3.461, 9.398, 6.372], [7.778, 9.681, 11.522], [7.291, 8.768, 8.914], [8.755, 1.414, 7.899], [6.769, 1.066, 15.255], [7.891, 2.125, 14.876], [7.443, 4.048, 10.453], [8.594, 2.761, 16.223], [5.443, 0.737, 16.135], [2.096, 7.242, 5.503], [6.136, 8.044, 8.024], [7.091, 1.838, 5.77], [1.904, 7.65, 14.975], [9.135, 4.276, 7.119], [0.604, 6.722, 5.99], [6.324, 7.329, 6.56], [3.176, 3.6, 8.754], [9.979, 7.176, 14.634], [0.142, 1.197, 12.004], [7.365, 2.504, 9.903], [7.843, 4.937, 9.137], [9.776, 2.42, 5.624], [7.656, 8.38, 10.479], [1.801, 8.29, 9.577], [1.421, 3.504, 6.789], [3.222, 7.095, 7.826], [9.056, 1.411, 14.035], [3.409, 7.758, 6.347], [8.639, 8.682, 7.955], [8.199, 4.447, 13.246], [4.869, 7.239, 5.839], [3.897, 8.877, 11.238], [10.0, 7.893, 5.725], [8.78, 8.806, 6.306], [2.083, 0.251, 10.634], [7.026, 10.352, 9.162], [3.404, 4.549, 11.486], [0.922, 6.389, 14.665], [6.069, 4.588, 11.053], [1.538, 2.98, 10.637], [5.224, 0.85, 7.179], [3.758, 9.966, 8.864], [7.238, 3.29, 13.946], [4.203, 1.574, 15.53], [0.204, 5.249, 5.37], [0.657, 6.54, 7.607], [2.865, 9.442, 10.096], [5.748, 2.313, 6.657], [8.535, 0.455, 10.79], [3.297, 4.274, 17.726], [6.288, 2.481, 19.923], [7.955, 2.491, 23.625], [8.41, 0.702, 18.125], [2.538, 6.227, 17.616], [4.713, 4.327, 19.459], [4.888, 7.917, 19.476], [3.739, 2.619, 19.782], [9.075, 9.366, 19.669], [2.705, 5.996, 23.619], [10.342, 7.774, 19.498], [10.397, 2.494, 23.568], [1.013, 7.912, 17.811], [7.957, 5.99, 23.62], [2.698, 9.495, 23.623], [10.35, 7.746, 21.611], [9.101, 7.743, 23.198], [3.903, 6.342, 16.102], [6.514, 9.491, 22.098], [8.543, 4.438, 18.427], [9.102, 0.74, 23.2], [0.738, 5.893, 19.794], [7.628, 4.238, 21.808], [7.29, 5.804, 13.27], [1.064, 9.483, 19.972], [3.849, 0.742, 23.198], [5.101, 0.741, 21.613], [7.63, 0.738, 21.812], [3.779, 8.424, 15.509], [5.101, 7.74, 21.611], [3.849, 7.744, 23.195], [3.851, 4.243, 23.2], [10.0, 0.657, 19.466], [6.805, 5.942, 16.073], [0.747, 0.533, 17.885], [1.265, 5.996, 22.092], [7.228, 5.974, 18.083], [6.211, 5.921, 19.912], [6.515, 5.99, 22.097], [7.629, 7.742, 21.81], [5.101, 4.241, 21.615], [10.352, 0.742, 21.612], [8.988, 2.432, 19.8], [10.398, 5.995, 23.565], [0.038, 3.672, 15.771], [5.899, 1.204, 17.67], [5.305, 9.614, 16.103], [2.379, 7.746, 21.804], [2.38, 0.745, 21.806], [6.246, 9.611, 19.871], [6.514, 2.488, 22.098], [7.577, 2.521, 18.306], [1.262, 9.495, 22.093], [0.537, 3.534, 17.725], [4.867, 0.844, 19.506], [10.393, 9.495, 23.567], [1.266, 2.494, 22.095], [2.704, 2.495, 23.624], [1.037, 2.466, 19.969], [8.776, 7.148, 18.477], [1.55, 2.708, 15.015], [5.975, 4.156, 17.827], [5.14, 9.491, 23.565], [9.102, 4.239, 23.195], [5.146, 2.491, 23.572], [5.147, 5.995, 23.571], [7.95, 9.491, 23.631], [2.38, 4.244, 21.808], [3.657, 6.155, 19.381], [10.222, 4.048, 19.502], [10.352, 4.24, 21.61], [2.305, 9.697, 18.298], [0.192, 9.01, 15.875], [8.874, 9.579, 12.776], [8.52, 8.87, 16.275], [2.426, 9.832, 16.1], [4.462, 4.497, 14.05], [0.59, 10.326, 14.159], [2.574, 0.85, 14.596], [1.475, 5.409, 13.539], [5.068, 4.768, 15.963], [7.711, 9.237, 18.172], [2.27, 2.488, 18.317], [5.11, 7.573, 13.319], [7.784, 7.44, 14.784], [3.536, 8.099, 17.708], [9.489, 4.469, 14.224], [3.732, 9.566, 19.79], [0.974, 5.516, 16.11], [5.266, 5.54, 12.516], [6.226, 7.77, 18.025], [2.688, 3.883, 13.331]]}, "structure_after_r2SCAN": {"cell_angstrom": [10.5, 10.5, 29.0], "elements": "Si Si O O O O Si Si O Si Si Si O O Si O O O O O Si Si Si O Si Si O O Si Si O Si O O O O O Si Si O O O O O O O O O O O Si O Si O O O Si O O O Si O O O O O O O O Si Si O O O O O Hf Hf Hf O O O Hf O O O O O Hf O Hf O Hf O O O O Hf O O Hf O Hf Hf Hf O O Hf Hf O Hf O O O O O Hf O O O O O Hf Hf Hf O Hf O Hf O O O O O O Hf O O O O O Hf O Hf Y O O O O O Sc O Sc Sc Sc O Y O O O O Sc O Sc", "tags": "11101110100010000010101010011111000100001110011001001010010111100110010111211111121212222121212112221222111211222212111221212112221111222222112111111111111111111111", "positions_angstrom": [[1.617, 1.558, 11.354], [7.981, 1.138, 9.351], [1.838, 5.64, 9.647], [2.651, 1.291, 7.366], [2.636, 1.822, 12.583], [6.251, 9.726, 12.148], [4.775, 9.027, 12.494], [8.625, 1.405, 6.256], [8.492, 4.046, 11.612], [2.862, 2.906, 7.296], [1.826, 6.92, 8.649], [10.411, 3.842, 6.206], [3.401, 0.786, 17.81], [6.499, 3.457, 7.529], [7.624, 4.631, 7.573], [4.256, 3.054, 6.374], [7.015, 5.874, 6.75], [8.949, 10.359, 5.834], [3.818, 9.773, 13.567], [7.37, 8.236, 5.708], [9.905, 0.39, 13.037], [3.783, 0.12, 7.403], [2.502, 4.226, 10.102], [3.461, 9.398, 6.372], [7.763, 9.69, 11.478], [7.291, 8.768, 8.914], [8.755, 1.414, 7.899], [6.771, 0.987, 14.972], [7.843, 2.119, 14.677], [7.393, 4.019, 10.402], [8.555, 2.713, 16.028], [5.45, 0.682, 15.878], [2.096, 7.242, 5.503], [6.136, 8.044, 8.024], [7.091, 1.838, 5.77], [1.918, 7.589, 14.694], [9.135, 4.276, 7.119], [0.604, 6.722, 5.99], [6.324, 7.329, 6.56], [3.176, 3.6, 8.754], [9.973, 7.171, 14.399], [0.134, 1.199, 11.855], [7.296, 2.484, 9.852], [7.843, 4.937, 9.137], [9.776, 2.42, 5.624], [7.668, 8.37, 10.462], [1.761, 8.295, 9.543], [1.421, 3.504, 6.789], [3.222, 7.095, 7.826], [9.047, 1.518, 13.803], [3.409, 7.758, 6.347], [8.639, 8.682, 7.955], [8.105, 4.472, 13.138], [4.869, 7.239, 5.839], [3.903, 8.782, 11.132], [10.0, 7.893, 5.725], [8.78, 8.806, 6.306], [2.073, 0.222, 10.572], [7.026, 10.352, 9.162], [3.391, 4.562, 11.412], [0.893, 6.35, 14.433], [6.006, 4.563, 10.943], [1.501, 2.985, 10.559], [5.224, 0.85, 7.179], [3.758, 9.966, 8.864], [7.135, 3.321, 13.839], [4.221, 1.561, 15.315], [0.204, 5.249, 5.37], [0.657, 6.54, 7.607], [2.847, 9.414, 10.056], [5.748, 2.313, 6.657], [8.526, 0.472, 10.768], [3.323, 4.204, 17.455], [6.303, 2.414, 19.649], [7.989, 2.414, 23.327], [8.426, 0.637, 17.873], [2.544, 6.151, 17.374], [4.745, 4.248, 19.185], [4.911, 7.844, 19.186], [3.761, 2.548, 19.495], [9.11, 9.289, 19.389], [2.739, 5.918, 23.321], [10.371, 7.699, 19.206], [10.431, 2.416, 23.27], [1.042, 7.84, 17.534], [7.991, 5.912, 23.322], [2.732, 9.417, 23.324], [10.384, 7.669, 21.313], [9.136, 7.666, 22.9], [3.906, 6.258, 15.862], [6.549, 9.413, 21.8], [8.584, 4.381, 18.172], [9.136, 0.663, 22.902], [0.79, 5.816, 19.487], [7.662, 4.16, 21.51], [7.205, 5.826, 13.077], [1.093, 9.411, 19.684], [3.883, 0.665, 22.9], [5.135, 0.664, 21.315], [7.664, 0.661, 21.514], [3.797, 8.325, 15.257], [5.135, 7.663, 21.313], [3.883, 7.666, 22.897], [3.885, 4.166, 22.902], [10.03, 0.583, 19.176], [6.822, 5.902, 15.82], [0.732, 0.405, 17.565], [1.299, 5.918, 21.794], [7.265, 5.904, 17.814], [6.249, 5.843, 19.628], [6.549, 5.912, 21.799], [7.663, 7.665, 21.512], [5.135, 4.164, 21.317], [10.386, 0.665, 21.314], [9.026, 2.365, 19.53], [10.432, 5.918, 23.267], [0.015, 3.638, 15.543], [5.924, 1.144, 17.402], [5.298, 9.564, 15.841], [2.413, 7.669, 21.506], [2.414, 0.668, 21.508], [6.276, 9.544, 19.581], [6.548, 2.411, 21.8], [7.614, 2.461, 18.058], [1.296, 9.418, 21.795], [0.565, 3.45, 17.452], [4.886, 0.772, 19.224], [10.427, 9.418, 23.269], [1.3, 2.417, 21.797], [2.738, 2.417, 23.326], [1.07, 2.376, 19.668], [8.811, 7.076, 18.187], [1.549, 2.69, 14.817], [6.013, 4.081, 17.559], [5.174, 9.413, 23.267], [9.136, 4.162, 22.897], [5.18, 2.413, 23.274], [5.182, 5.917, 23.273], [7.984, 9.414, 23.332], [2.414, 4.167, 21.51], [3.697, 6.08, 19.111], [10.258, 3.971, 19.223], [10.386, 4.163, 21.312], [2.334, 9.62, 18.021], [0.204, 8.969, 15.656], [8.854, 9.591, 12.724], [8.53, 8.852, 16.042], [2.442, 9.752, 15.858], [4.443, 4.461, 13.867], [0.569, 10.373, 14.018], [2.573, 0.8, 14.443], [1.387, 5.32, 13.324], [5.11, 4.709, 15.739], [7.723, 9.182, 17.922], [2.32, 2.434, 18.017], [5.04, 7.601, 13.289], [7.776, 7.458, 14.576], [3.558, 8.018, 17.445], [9.384, 4.524, 14.114], [3.762, 9.492, 19.512], [0.95, 5.484, 15.883], [5.175, 5.535, 12.367], [6.252, 7.699, 17.745], [2.662, 3.825, 13.23]]}, "run_times": ["melt and quench of 2 cells with the learned potential PET-MAD, 64 runs (164 atoms): 3,015 to 5,520 s each on 4 vCPUs (AMD EPYC, Intel Xeon).", "r²SCAN relaxation, 128 runs (164 atoms): 101 to 997 s each on 16 vCPUs (AMD EPYC, Intel Xeon).", "HSE06 single point, 4 runs (164 atoms): 421 to 898 s each on 16 vCPUs (AMD EPYC, Intel Xeon)."]}